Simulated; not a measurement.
{"formula": "LiIrTeO6", "space_group": "P-31c", "property": "Mössbauer parameters", "of": {"nucleus": "193Ir"}, "method": {"name": "r²SCAN", "program": "dft", "known_error": "In our tests its isomer shifts missed 7 measured ones by 0.12 mm/s on average, of a range of 2.5, but none was in an alloy."}, "notes": ["The parameters are for atoms at rest. They are calculated with harder PAW data than usual. Velocities are for the γ ray of 73 keV.", "The hyperfine field rests on the calculated magnetic order, leaves out its orbital and dipolar parts, which can be as large, and isn't given as a value. It has hardly been tested at this nucleus, and may be several times off.", "The isomer shift is against Ir metal, from the density at the nucleus by a straight line that is fitted to the measured shifts of 7 sites. So few sites make the known error itself unsure, and five of them are complex ions, which we calculated in salts of our own choice. We have compared this nucleus's splitting with measurement in only one oxide, where they agreed.", "Spin–orbit coupling is left out, which can move the gradients at and beside Ir and Te. In our tests it moved some heavy elements' by next to nothing, and Bi's in Bi₂Se₃ by over half.", "The remaining notes are on the crystal's structure and ground state.", "Without a U, r²SCAN can turn an insulating oxide or halide with moments into a metal.", "The magnetic orders were compared without spin–orbit coupling, which is strong on Ir, and can change which is lowest.", "r²SCAN can give a metal moments that are too large, or that the real one lacks, and can choose the wrong order."], "caution": "Some of these results are doubtful; see the notes after them.", "values": {"sites": {"Ir": {"isomer_shift_mm_per_s": 0.0, "quadrupole_splitting_mm_per_s": null, "contact_hyperfine_field_T": null}}}, "structure": {"cell": {"a": 5.154, "c": 9.165}, "sites": [["Li", "2b", 0, 0, 0], ["Ir", "2c", "1/3", "2/3", 0.25], ["Te", "2d", "2/3", "1/3", 0.25], ["O", "12i", -0.0006, 0.3581, 0.1363]], "relaxed_in": "r²SCAN", "starting_structure": "a calculated one from the Alexandria database"}, "ground_state": {"method": "r²SCAN", "program": "dft", "energy_above_hull_meV_per_atom": 55, "magnetic_order": "antiferromagnetic"}, "notes_on_the_results": {"notes": ["At Ir the quadrupole splitting comes out as 0.52 mm/s in size. That isn't given as a value, since a coarser mesh of k-points changes it by 0.15 mm/s.", "At Ir the calculation gives a contact hyperfine field of size 58.5 T.", "The remaining notes are on the crystal's structure and ground state.", "The Ir ions lie on a symmetry axis and, by a rough count from the net moment, may have their d level partly filled, and no run started from a Jahn–Teller distortion that alternates from ion to ion. So r²SCAN could have missed a gap that needs such a distortion, or an order of the orbitals or charges.", "By the formula's charges, its Ir has four 5d electrons, and in an octahedron spin–orbit coupling usually leaves such an ion with no moment (J = 0). So the real crystal may well have no moments on Ir, and no order of them. In our tests K₂OsBr₆ and Ba₂YIrO₆ kept their moments even with the coupling, though both are really non-magnetic (Warzanowski et al., doi:10.1103/PhysRevB.108.125120, 2023; and Hammerath et al., arXiv:1707.06027, 2017)."]}, "run_times": {"this_property": ["r²SCAN single point with electric field gradients, 2 runs (18 atoms, spin-polarised, 800 eV cutoff): 2.1 min (600 k-points) and 4.4 min (1,183 k-points) on 16 vCPUs (Intel Xeon)."]}}